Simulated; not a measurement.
{"formula": "BaCuBSe3", "space_group": "C2/m", "property": "relaxed structure and formation energy", "method": {"name": "r²SCAN+rVV10", "program": "dft"}, "notes": ["A learned potential took the relaxation's first steps, and DFT finished it. No distortion of lower symmetry was looked for, except any that an order of spins or orbitals brings, so the crystal may be unstable against one.", "The hull is built from a list of measured and predicted phases of these elements, in the same method. Most of those were relaxed by a learned potential and then loosely by DFT, which in a few left the potential's cell as it was.", "In our tests the cohesive energies of 22 transition metals missed by 0.4 eV per atom on average, and a compound carries its elements' errors in proportion.", "A label such as Se1 counts that element's sites, in the structure's order.", "Our list of phases has no other structure of this formula, so none was compared.", "r²SCAN+rVV10 puts Cu's and Ag's filled d levels too high, so such a compound's gap is typically 0.6 to 1.1 eV too narrow, and can close."], "structure": {"cell": {"a": 11.846, "b": 6.871, "c": 8.012, "beta": 116.93}, "sites": [["Ba", "4i", 0.2052, 0, 0.7241], ["Cu", "4g", 0, 0.1913, 0], ["B", "4i", 0.4546, 0, 0.2543], ["Se", "4i", 0.2742, 0, 0.1712], ["Se", "8j", 0.053, 0.255, 0.3061]], "relaxed_in": "r²SCAN+rVV10", "before_relaxation": {"source": "a calculated one from the Alexandria database", "space_group": "C2/m", "cell": {"a": 12.149, "b": 6.936, "c": 8.088, "beta": 114.09}, "sites": [["Ba", "4i", 0.1961, 0, 0.7259], ["Cu", "4g", 0, 0.1941, 0], ["B", "4i", 0.4668, 0, 0.2535], ["Se", "4i", 0.2933, 0, 0.1749], ["Se", "8j", 0.0618, 0.2552, 0.3042]]}}, "values": {"formation_energy_eV_per_atom": -0.884, "energy_above_hull_meV_per_atom": 83, "cohesive_energy_eV_per_atom": 4.35, "band_gap_eV": 0.95, "gap_is_direct": false, "least_direct_gap_eV": 0.96, "density_g_per_cm3": 5.13, "volume_Å3_per_atom": 24.22, "magnetic_order": "none", "dimensions_of_bonding": 3, "is_polar": false, "nearest_neighbours_Å": {"B–Se": 1.93, "Cu–Se": 2.28, "Ba–Se": 3.29}, "neighbours": {"Ba": "9 Se at 3.29 to 3.52 Å", "Cu": "4 Se (2 at 2.28 and 2 at 3.18 Å, the nearest two 158° apart) and 1 Cu at 2.63 Å [CuSe₄, with angles of 83, 106, 131 and 158°; 2 more Se at 3.80 Å]", "B": "3 Se (1 at 1.93 and 2 at 1.98 Å)", "Se1": "1 B at 1.93 Å, 2 Cu at 3.18 Å and 3 Ba (1 at 3.29 and 2 at 3.52 Å)", "Se2": "1 B at 1.98 Å, 1 Cu at 2.28 Å (B–Se–Cu 95°) and 3 Ba (1 at 3.42, 1 at 3.44 and 1 at 3.47 Å)"}, "shortest_distances_of_other_pairs_Å": {"Cu–B": 3.15, "Ba–Cu": 3.82, "Ba–B": 3.92}, "lowest_mixture_of_other_formulas": [{"formula": "Ba7B4Se13", "space_group": "C2/c", "share_of_atoms": 0.571, "formation_energy_eV_per_atom": -1.538, "structure_is_from": "the Materials Project"}, {"formula": "Cu3BSe4", "space_group": "I-42m", "share_of_atoms": 0.248, "formation_energy_eV_per_atom": -0.217, "structure_is_from": "Alexandria"}, {"formula": "Cu3Se2", "space_group": "P-42_1m", "share_of_atoms": 0.123, "formation_energy_eV_per_atom": -0.182, "structure_is_from": "the Materials Project"}, {"formula": "B7Se3", "space_group": "C2/m", "share_of_atoms": 0.058, "formation_energy_eV_per_atom": -0.203, "structure_is_from": "our own calculations"}], "energy_above_that_mixture_meV_per_atom": 83}, "notes_on_the_results": {"notes": ["Through its 9 Se, Ba shares a face with 1 Ba, edges with 4 Ba, 4 Cu and 3 B, and corners with 6 Ba, 4 Cu and 3 B. Through its 4 Se, Cu shares edges with 4 Ba and 1 Cu, and corners with 4 Ba and 4 B. Through its 3 Se, B shares edges with 3 Ba, and corners with 3 Ba and 4 Cu.", "The formation energy is relative to bcc Ba, fcc Cu, α-rhombohedral B and trigonal Se.", "No moments survive from a start with parallel spins.", "The band gap is indirect, from a point near k = (0.53, 0, −0.21) to a point near k = (0.36, 0, −0.19). At their nearest, the two edges' k-points lie 0.09 Å⁻¹ apart. The least direct gap lies at a point near k = (0.42, 0, −0.21). Here k is in the reciprocal axes of the conventional cell."], "on_the_method": {"known_error": "On compounds with a large volume per atom in our tests, it missed measured formation enthalpies by 0.06 eV per atom and volumes by 1.7% on average. Its competing phases and elements may have used any of our builds. Put on one zero, their energies agreed within 0.13 meV per atom in nine of ten, but about one magnetic run in fifty ended in another state."}}, "run_times": {"relaxation_and_ground_state": ["The learned potential PET-MAD, first guess at the structure, which DFT may not use (12 atoms): 17 s on 4 vCPUs (AMD EPYC).", "r²SCAN+rVV10 single point (12 atoms, 30 k-points, spin-polarised): 15 s on 4 vCPUs (AMD EPYC).", "r²SCAN+rVV10 single point (12 atoms, 144 k-points): 8 s on 16 vCPUs (AMD EPYC).", "r²SCAN+rVV10 relaxation (12 atoms, 30 k-points, 9 steps): 15 s on 16 vCPUs (AMD EPYC).", "r²SCAN+rVV10 single point with band energies, 2 runs (12 atoms, 80 k-points): 9 s (bands at 33 k-points) and 14 s (bands at 131 k-points) on 16 vCPUs (AMD EPYC).", "r²SCAN+rVV10 single point with band energies (12 atoms, 80 k-points, bands at 11 k-points): 18 s on 4 vCPUs (AMD EPYC).", "Together these used 16 vCPU-minutes."]}}